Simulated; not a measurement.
{"step": "TaF5* + H* → TaF4* + HF*", "covered_by": "H*, 24 in the cell, or 17.2 a nm²", "face": "Al₃Ta(110)", "about": "Part of a network of reactions for the thermal atomic layer deposition of Al3Ta on itself. The slab was cut from the crystal at rev-vdW-DF2's lattice (a = 3.846, c = 8.550 Å), and is 8.1 Å thick, with its lowest 57% of atoms held and Al outermost. In rev-vdW-DF2 it had the lowest surface energy of 23 endings of 9 low-index faces that aren't polar, each in its smallest cell, at chemical potentials midway between those of the film's equilibria with its two neighbouring solids. In rev-vdW-DF2's tests of this slab with Cl, CO and an adatom, a finer k-mesh than the energies' moved an energy of adsorption by up to 0.01 eV (0.7%), a wider cell (where the site was the same) by 0.01 eV (0.6%), and more held layers by 0.04 eV (2.3%), where the percentages are of those energies' mean size.", "method": "Plane-wave PAW DFT in our DFT code. rev-vdW-DF2 made the structures and vibrations, from starts that learned potentials proposed, and r²SCAN+rVV10, optB88-vdW and RPBE are single points on those structures. optB88-vdW is close kin to rev-vdW-DF2, so their agreement shows little. RPBE has no dispersion, so it binds large fragments too weakly, to the slab and to each other. A star marks what is adsorbed. Energies are electronic, with no zero-point energy unless they say so. PET-MAD ran with D3 dispersion. The slab is Al66Ta18, with its lowest 48 atoms held, in a cell of 1.40 nm² by 25 Å, with a dipole correction. Its k-mesh is 2×2 shifted for structures and 3×3 for energies, which are extrapolated from a Gaussian smearing of 0.2 eV. Each energy had a search for lower electronic states. rev-vdW-DF2's also tested for a magnet, and the other methods have spin only where it found one. In a bond or a structure the slab's atoms are marked (s) and the layer's (l), and z is from the slab's highest atom under the layer alone. Atoms count as bonded within 1.22 times the sum of their covalent radii plus 0.1 Å, and hollows of different stacking aren't told apart. Wavenumbers are with the slab held still, so by the reduced mass the stretch of a bond to one of its atoms is too low, by up to about half where that atom is much the lighter. The layer is held still too, so the stretch of a heavy atom's bond to one of its light atoms can be several times too low. The layer's copies are spectators, and whatever the equation names is added to them. Every structure has that same count, which stay whole on the slab but are arranged anew, and its energy is taken against the layer alone, as its own search arranged it, which needn't be the lowest way. What is added can squeeze the spectators into the rest of a small cell, which can cost more than on a wide face at this coverage. Only a metal atom that is added, bare or in a complex, may bond to spectators, and not if one of its ligands is their like. Any other bond to one counts as another species, and so as another step. Whether such a layer would form, or last at a process's temperature, isn't tested here. Each reactant and product is at its lowest found, in a cell of its own with the whole layer. But TaF5* was sought by landing the free molecule, so a lower form may lie behind a barrier. A path may pass through such a form, and the values still count from the given one.", "the_layer_alone_in_rev-vdW-DF2": {"copies_by_their_bonds": {"H to 2 Al": 11, "H to 1 Al and 1 Ta": 6, "H to 1 Al": 3, "H to 2 Al and 1 Ta": 2, "H to 1 Ta": 2}, "copies_under_a_slab_atom": 1, "it_rebuilds_the_face": "It moves atoms of the slab by up to about 1.6 Å."}, "search": "The learned potential PET-MAD began 18 scans and 40 guesses with the bonds half made, tried tops in 112 further arrangements of the spectators, and refined the lowest. DFT tried 1 of its lowest paths, and a lower one may exist. Moves between sites, of the spectators too, are taken to be faster than the step.", "known_errors": ["Against 15 barriers of small molecules on Ru, Rh, Ir and NiAl, derived from measurements (three are those of functionals that match molecular beams, one of them RPBE), the mean absolute error was 0.41 eV (46% of the mean size) in rev-vdW-DF2, 0.50 (55%) in r²SCAN+rVV10, 0.35 (39%) in optB88-vdW and 0.16 (18%) in RPBE. On average rev-vdW-DF2 put the 7 from the gas 0.56 eV (77%) too low, the 5 splittings on the surface 0.29 eV (31%) too low and the 3 recombinations 0.28 eV (22%) too high. In rev-vdW-DF2, 29 differences between them of over 0.2 eV (0.87 on average) were 58% off, and 86% had the right sign. So rev-vdW-DF2 missed our pass mark (0.2 eV and 25%, with differences under 50% off and 85% right in sign). RPBE met it. Trends between faces are barely tested. No measured case had a halogen, a precursor or a large ligand, or was on Mo or a silicide.", "In all 26 whole reactions that were checked against tabulated enthalpies (of metal halides, carbonyls and RuO₄), all four methods put the way from the gaseous precursor to the film too far uphill, by a mean 1.6 to 1.9 eV a molecule (47% to 57% of the mean size). Their spread doesn't show this error, and how it's shared among the steps is unknown.", "That check is of clean faces. Among spectators only two values were checked, water's binding among O on Ru and CO's barrier to burning among O on Rh (with 0.44 of a layer, against the measured 0.5), and the mean absolute error was 0.18 eV (20% of the mean size) in rev-vdW-DF2, 0.33 (37%) in r²SCAN+rVV10, 0.18 (21%) in optB88-vdW and 0.27 (30%) in RPBE. These are too few for a pass.", "A lower arrangement may exist. A fragment that is no step's reactant has seldom had such a start.", "Of 161 random states and tops on covered faces, a search twice as long from another seed found one lower by over 0.1 eV for 29 (18%), by 1.12 eV at most, and only a higher one for 25. It found one for 1 of the 2 that had none.", "In 14 random cases with no spin in the narrower cells, VASP's r²SCAN+rVV10 gave the saddles' heights over their two ends within 0.008 eV of this program's on average (1.0% of their mean size), and 0.04 eV at worst."], "outcome": "On the lowest proposed path DFT couldn't converge this step's saddle, so the barrier is only an estimate, which may be too high or too low. The top is no stationary point: DFT relaxed it with its reacting coordinates held where PET-MAD's path was highest, and with springs on any other bond within the adsorbate that was about to part. ", "top_above_the_reactants_eV": {"clean": {"rev-vdW-DF2": 1.6, "r²SCAN+rVV10": 1.64, "optB88-vdW": 1.71, "RPBE": 1.63}}, "in_rev-vdW-DF2": {"apart": {"TaF5*": "F to 1 Al; Ta to a spectator's H", "H*": "H to 1 Al"}, "at_the_top": {"bonds_to_the_slab_Å": {"Ta1–Al(s)": [2.7, 3.1], "F4–Al(s)": [1.89], "F5–Al(s)": [1.81]}, "own_bonds_Å": {"Ta1–F2": 1.88, "Ta1–F3": 1.86, "Ta1–F5": 2.16, "Ta1–F6": 1.87, "F4–H7": 1.06}, "bader_charge_e": -1.25, "bader_charges_e": {"Ta1": 1.76, "F2": -0.65, "F3": -0.63, "F4": -0.8, "F5": -0.86, "F6": -0.63, "H7": 0.56}, "work_function_eV": {"the_layer_alone": 4.42, "with_it": 4.74}, "wavenumbers_cm-1": "34 49 68 88 110 116 169 170 187 190 237 251 335 342 407 635 648 667 720 895 1731", "to_the_nearest_spectators_Å": ["H7–H(l) 1.21", "H7–H(l) 1.98", "F4–H(l) 2.32"], "structure_Å": "Ta1 0.00 0.00 1.78; F2 -1.05 1.54 2.02; F3 1.50 0.77 2.59; F4 0.96 -3.38 0.62; F5 -1.88 -1.02 1.49; F6 0.40 -1.67 2.51; H7 1.61 -2.72 0.11; Al(s) 0.61 0.03 -0.84; Al(s) -2.08 -0.95 -0.31; Al(s) 0.92 -4.69 -0.74; H(l) 2.50 -2.07 -0.40; H(l) 0.73 -3.05 -1.63; H(l) 2.47 -5.07 0.08"}}, "notes": ["TaF5* is bound differently on the clean face (Ta to 4 Al and 1 Ta; F to 1 Al (×4)), so the two faces' values are of unlike states."], "doubts": ["Some of these results are doubtful; see the notes after them."], "notes_on_the_results": {"doubts": ["TaF5*, with the layer, moves an atom of the slab by about 1.58 Å, so it doesn't simply lie on the face as that was cut.", "H*, with the layer, moves an atom of the slab by about 1.66 Å, so it doesn't simply lie on the face as that was cut.", "The top, with the layer, moves an atom of the slab by about 1.88 Å, so it doesn't simply lie on the face as that was cut."]}, "run_times": ["a search for a fragment's layers with the learned potential PET-MAD (117 atoms): 1,854 s on 16 vCPUs (AMD EPYC).", "anneals by molecular dynamics, and relaxations with a learned potential, and not DFT (108 atoms): 93 s on one shared H100.", "relaxations with a learned potential, and not DFT (108 atoms): 1 s on one shared H100.", "rev-vdW-DF2 relaxation of a slab in our DFT code, 5 runs (108 atoms): 49 to 267 s each on 16 vCPUs (AMD EPYC, Intel Xeon).", "rev-vdW-DF2 single point on a slab in our DFT code, with a search for lower electronic states, 3 runs (108 to 115 atoms): 40 to 279 s each on 16 vCPUs (AMD EPYC, Intel Xeon).", "a search for a fragment's poses with the learned potential PET-MAD (90 atoms): 678 s on 16 vCPUs (AMD EPYC).", "a search for a step's saddles with the learned potential PET-MAD, 2 runs (91 to 115 atoms): 1,289 to 4,474 s each on 16 vCPUs (AMD EPYC, Intel Xeon).", "a search for a fragment's poses among spectators with the learned potential PET-MAD (114 atoms): 2,157 s on 16 vCPUs (Intel Xeon).", "rev-vdW-DF2 search for a saddle and its ends in our DFT code, with the learned potential PET-MAD choosing the steps (115 atoms): 4,938 s on 16 vCPUs (Intel Xeon).", "r²SCAN+rVV10 single point on a slab in our DFT code, with a search for lower electronic states, 2 runs (108 to 115 atoms): 221 to 222 s each on 16 vCPUs (AMD EPYC, Intel Xeon).", "optB88-vdW single point on a slab in our DFT code, with a search for lower electronic states, 2 runs (108 to 115 atoms): 56 to 67 s each on 16 vCPUs (AMD EPYC, Intel Xeon).", "RPBE single point on a slab in our DFT code, with a search for lower electronic states, 2 runs (108 to 115 atoms): 56 to 224 s each on 16 vCPUs (Intel Xeon).", "rev-vdW-DF2 force constants of an adsorbate by finite differences in our DFT code, 2 runs (115 atoms): 370 to 444 s each on 16 vCPUs (Intel Xeon)."]}